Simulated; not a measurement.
{"formula": "Pd5Au6", "space_group": "Cmmm", "property": "relaxed structure and formation energy", "method": {"name": "r²SCAN", "program": "dft", "known_error": "On alloys and other crystals with few anions or none in our tests, it missed measured formation enthalpies by 0.05 eV per atom and volumes by 1.5% on average. Its competing phases and elements may have used any of our builds. Put on one zero, their energies agreed within 0.13 meV per atom in nine of ten, but about one magnetic run in fifty ended in another state."}, "notes": ["A learned potential took the relaxation's first steps, and DFT finished it. No distortion of lower symmetry was looked for, except any that an order of spins or orbitals brings, so the crystal may be unstable against one.", "The values with spin–orbit coupling rest on a further run, with no atom moved. All the others leave it out.", "The hull is built from a list of measured and predicted phases of these elements, in the same method. Most of those were relaxed by a learned potential and then loosely by DFT, which in a few left the potential's cell as it was.", "In our tests the cohesive energies of 22 transition metals missed by 0.4 eV per atom on average, and a compound carries its elements' errors in proportion.", "The states at the Fermi level are averaged over about 0.1 eV.", "A label such as Pd1 counts that element's sites, in the structure's order.", "The formation energy is relative to fcc Pd (ferromagnetic in r²SCAN, unlike the real metal; the moments lower that metal by about 10 meV per Pd atom) and fcc Au.", "Our list of phases has no other structure of this formula, so none was compared."], "values": {"formation_energy_eV_per_atom": -0.013, "energy_above_hull_meV_per_atom": 97, "cohesive_energy_eV_per_atom": 3.74, "band_gap_eV": 0.0, "states_at_fermi_level_per_eV_per_atom": 0.55, "unenhanced_sommerfeld_coefficient_mJ_per_K2_per_mol_of_atoms": 1.29, "density_g_per_cm3": 15.06, "volume_Å3_per_atom": 17.18, "magnetic_order": "none", "formation_energy_with_spin_orbit_eV_per_atom": -0.015, "band_gap_with_spin_orbit_eV": 0.0, "states_at_fermi_level_with_spin_orbit_per_eV_per_atom": 0.57, "dimensions_of_bonding": 3, "is_polar": false, "nearest_neighbours_Å": {"Pd–Au": 2.68}, "neighbours": {"Pd1": "8 Au (4 at 2.68 and 4 at 2.80 Å) and 4 Pd at 3.17 Å [distorted cuboctahedron]", "Pd2": "8 Au (4 at 2.77, 2 at 2.80 and 2 at 2.84 Å) and 6 Pd (4 at 3.15 and 2 at 3.17 Å)", "Pd3": "8 Au (4 at 2.71, 2 at 2.73 and 2 at 2.74 Å) and 4 Pd (2 at 3.07 and 2 at 3.15 Å) [distorted anticuboctahedron]", "Au1": "6 Pd (2 at 2.73 and 4 at 2.80 Å) and 5 Au (1 at 2.94 and 4 at 3.09 Å)", "Au2": "7 Pd at 2.68 to 2.84 Å and 3 Au (1 at 3.05 and 2 at 3.09 Å)"}, "lowest_mixture_of_other_formulas": [{"formula": "PdAu", "space_group": "I4_1/amd", "share_of_atoms": 0.667, "formation_energy_eV_per_atom": -0.111, "structure_is_from": "our own calculations"}, {"formula": "Pd4Au7", "space_group": "P-1", "share_of_atoms": 0.333, "formation_energy_eV_per_atom": -0.107, "structure_is_by_analogy": true}], "energy_above_that_mixture_meV_per_atom": 97}, "structure": {"cell": {"a": 4.474, "b": 13.413, "c": 6.298}, "sites": [["Pd", "2a", 0, 0, 0], ["Pd", "4i", 0, 0.3327, 0], ["Pd", "4j", 0, 0.3286, 0.5], ["Au", "4l", 0, 0.5, 0.2663], ["Au", "8n", 0, 0.159, 0.2576]], "relaxed_in": "r²SCAN", "before_relaxation": {"source": "a calculated one from the Alexandria database", "space_group": "Cmmm", "cell": {"a": 4.506, "b": 13.522, "c": 6.397}, "sites": [["Pd", "2a", 0, 0, 0], ["Pd", "4i", 0, 0.3326, 0], ["Pd", "4j", 0, 0.328, 0.5], ["Au", "4l", 0, 0.5, 0.2667], ["Au", "8n", 0, 0.1588, 0.2574]]}}, "notes_on_the_results": {"notes": ["No lower state came from starting with parallel or opposed spins."]}, "run_times": {"relaxation_and_ground_state": ["The learned potential PET-MAD, first guess at the structure, which DFT may not use (11 atoms): 14 s on 4 vCPUs (AMD EPYC).", "r²SCAN single point, 11 runs (11 atoms): from 15 s (48 k-points, spin-polarised) to 55 s (162 k-points, spin-polarised, light settings) on 4 vCPUs (Intel Xeon), summing to 6.4 min.", "r²SCAN relaxation, 2 runs (11 atoms): 10 s (480 k-points, 5 steps) and 31 s (192 k-points, 9 steps) on 16 vCPUs.", "r²SCAN single point with band energies (11 atoms, 216 k-points, bands at 214 k-points): 19 s on 16 vCPUs (Intel Xeon).", "r²SCAN single point with density of states (11 atoms, 135 k-points, 1,080-point k-mesh for the density of states): 15 s on 16 vCPUs (Intel Xeon).", "r²SCAN+SOC single point with density of states (11 atoms, 135 k-points, 1,080-point k-mesh for the density of states): 24 s on 16 vCPUs (AMD EPYC).", "Together these used 53 vCPU-minutes."]}}